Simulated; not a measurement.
{"formula": "YMoN3", "space_group": "Ama2", "property": "lattice thermal conductivity", "of": {"temperature_K": 600}, "method": {"name": "the phonons' Boltzmann equation with three-phonon, four-phonon and isotope scattering, and wave-like tunnelling between branches, on forces from r²SCAN", "program": "The DFT code, phono3py 4.13 and FourPhonon 1.3, with our own scripts for the force constants", "known_error": "In our test of r²SCAN near 300 K on 7 crystals with such strongly damped phonons, it was typically a factor of 1.4 from the measured value, and mostly too low."}, "notes": ["The crystal is taken as perfectly ordered, and any mixing of its elements on one kind of site, as in a solid solution, would usually lower the conductivity, and greatly if their masses differ widely.", "The conductivity is a mean over directions, for the perfect lattice as it is at 0 K, whether or not that survives to this temperature.", "The force constants were fitted to the forces in 142 randomly displaced supercells, with Born charges found by perturbation theory with r²SCAN.", "The strongest bonds set the cubic forces' share, which says little of a loosely held atom.", "The carriers' medians are weighted by the heat that each mode carries, and that of the free path needn't be the product of the other two. These medians follow whichever modes still carry the heat, so more scattering can raise them.", "The carriers' speed along a direction is only its part that way, and the figures that name no direction are of the mean.", "Branches are counted from the lowest at each wavevector.", "The phonons' mesh has 990 wavevectors, and a listed mode's share of the heat is that of all its equivalent wavevectors together. The modes nearest Γ also stand for the longer waves that the mesh misses, so their shares, and those of the lowest frequencies, depend on the mesh.", "Tunnelling between branches is in the conductivity, and is left out of the shares of the heat and of the medians.", "An element's sites are numbered in the order in which the structure lists them.", "Wavevectors q are in the reciprocal axes of the conventional cell. After ≡ comes the shortest equivalent one.", "The remaining notes are on the crystal's structure and ground state.", "The gap in r²SCAN is typically 20 to 30% too narrow, by our tests."], "caution": "Some of these results are doubtful; see the notes after them.", "structure": {"cell": {"a": 3.741, "b": 14.45, "c": 5.405}, "sites": [["Y", "4b", 0.25, 0.1676, 0], ["Mo", "4b", 0.25, 0.4114, 0.0508], ["N", "4b", 0.25, 0.0551, 0.6482], ["N", "4b", 0.25, 0.3028, 0.2301], ["N", "4b", 0.25, 0.3852, 0.7298]], "relaxed_in": "r²SCAN", "starting_structure": "a calculated one from the Alexandria database"}, "values": {"conductivity_W_per_m_K": 2.9, "conductivity_by_axis_W_per_m_K": {"a": 4.4, "b": 2.3, "c": 2.1}, "isotopically_pure_conductivity_W_per_m_K": 2.9, "conductivity_in_100_nm_grains_W_per_m_K": 2.3, "conductivity_by_axis_within_one_100_nm_grain_W_per_m_K": {"a": 3.5, "b": 1.6, "c": 1.7}, "frequency_below_which_heat_is_carried_in_100_nm_grains_cm-1": {"50%": 90, "90%": 395}, "percent_of_heat_by_the_lowest_three_branches_in_100_nm_grains": 56, "lattice_thermal_diffusivity_mm2_per_s": 1.1, "isochoric_heat_capacity_MJ_per_m3_K": 2.58, "heat_carriers": {"median_free_path_nm": 14, "median_speed_km_per_s": 3.5, "median_lifetime_ps": 3.9, "percent_of_heat_capacity_that_carries_half_the_heat": 0.66}, "heat_carriers_along_the_best_direction": {"median_speed_km_per_s": 3.1, "median_lifetime_ps": 2.4, "percent_of_heat_capacity_that_carries_half_the_heat": 0.81}, "heat_carriers_along_the_worst_direction": {"median_speed_km_per_s": 2.5, "median_lifetime_ps": 4.5, "percent_of_heat_capacity_that_carries_half_the_heat": 0.28}, "frequency_below_which_heat_is_carried_cm-1": {"50%": 67, "90%": 314}, "percent_of_heat_by_frequency_cm-1": {"0 to 100": 66, "100 to 200": 20, "200 to 300": 4, "300 to 400": 3, "400 to 500": 1, "500 to 600": 1, "600 to 700": 3, "over 700": 2}, "percent_of_heat_by_branch": {"1": 17, "2": 27, "3": 22, "4": 8, "5": 4, "6": 4, "7 to 30": 19}, "modes_that_carry_the_most_heat": [{"branch": 1, "at": "q = (1/15, 0, 0)", "equivalent_wavevectors": 2, "frequency_cm-1": 23, "speed_km_per_s": 3.9, "lifetime_ps": 88, "percent_of_heat": 5.0}, {"branch": 2, "at": "q = (0, 1/3, 0)", "equivalent_wavevectors": 2, "frequency_cm-1": 29, "speed_km_per_s": 3.6, "lifetime_ps": 62, "percent_of_heat": 4.3}, {"branch": 3, "at": "q = (1/15, 0, 0)", "equivalent_wavevectors": 2, "frequency_cm-1": 45, "speed_km_per_s": 7.3, "lifetime_ps": 15, "percent_of_heat": 3.0}, {"branch": 3, "at": "q = (0, 1/3, 0)", "equivalent_wavevectors": 2, "frequency_cm-1": 48, "speed_km_per_s": 6.1, "lifetime_ps": 14, "percent_of_heat": 2.7}, {"branch": 3, "at": "q = (0, 0, 1/11)", "equivalent_wavevectors": 2, "frequency_cm-1": 35, "speed_km_per_s": 6.2, "lifetime_ps": 18, "percent_of_heat": 2.3}, {"branch": 2, "at": "q = (0, 0, 1/11)", "equivalent_wavevectors": 2, "frequency_cm-1": 23, "speed_km_per_s": 4.2, "lifetime_ps": 37, "percent_of_heat": 2.2}, {"branch": 2, "at": "q = (0, 1/3, 1/11)", "equivalent_wavevectors": 4, "frequency_cm-1": 37, "speed_km_per_s": 3.7, "lifetime_ps": 20, "percent_of_heat": 2.2}, {"branch": 2, "at": "q = (1/15, 0, 0)", "equivalent_wavevectors": 2, "frequency_cm-1": 24, "speed_km_per_s": 4.1, "lifetime_ps": 33, "percent_of_heat": 2.1}], "heat_capacity_weighted_anharmonic_linewidth_percent_of_frequency": 5.1, "cubic_forces_at_classical_thermal_displacements_percent_of_harmonic": 18, "four_phonon_percent_of_heat_carrying_phonons_scattering": 9, "tunnelling_percent_of_conductivity": 15}, "ground_state": {"method": "r²SCAN", "program": "dft", "energy_above_hull_meV_per_atom": 34, "magnetic_order": "none"}, "notes_on_the_results": {"notes": ["The conductivity would be 9% higher without four-phonon scattering, and unchanged in the relaxation-time approximation.", "Our own correction for the longest sound waves, which phono3py's mesh samples poorly, gives 13% of the conductivity.", "The grains' walls are taken to scatter every phonon. The conductivity in grains includes 0.44 W/(m K) of tunnelling, which was calculated again with the walls' scattering added to the modes' widths. The values by axis within one grain include tunnelling.", "Tunnelling isn't calculated again for the mean values without four-phonon scattering and with one isotope of each element, but is held at 0.44 W/(m K).", "By the fitted force constants, the lowest optical mode at Γ is 79 cm⁻¹, with 49% of its kinetic energy on Y, 33% on Mo and 18% on N (11% on N3); and the lowest mode of the waves that double the cell, at the zone-boundary point q = (0, 0, 1) ≡ (0, 1, 0), is 54 cm⁻¹, moving the atoms mostly along c, with 47% of its kinetic energy on Y, 34% on Mo and 18% on N. A mode can be low because its atoms are heavy, so these shares needn't show which atom is held most loosely.", "At 600 K its phonons are strongly damped. Heat then also shifts their frequencies, which is left out, and can change the value by a third or more.", "A separate calculation of its harmonic spectrum, by frozen waves, found no imaginary mode at its own wavevectors.", "The remaining notes are on the crystal's structure and ground state.", "The crystal lies 34 meV per atom above another structure of this formula, one from the Materials Project in space group C2/c."]}, "run_times": {"this_property": ["Drawing of randomly displaced supercells: 1 s on 4 vCPUs (AMD EPYC).", "r²SCAN single point, 102 runs: from 5 s (40 atoms, 12 k-points) to 15 s (50 atoms, 3×3×3 k-mesh) on 16 vCPUs, summing to 15 min.", "r²SCAN single point, 44 runs: from 13 s (30 atoms, 12 k-points) to 23 s (30 atoms, 18 k-points) on 4 vCPUs, summing to 13 min.", "r²SCAN DFPT permittivity and Born charges with their ground state (10 atoms, 96 k-points, further k-points of its own for the field's response): 16 s on 16 vCPUs (AMD EPYC).", "phono3py and FourPhonon, phonon Boltzmann transport with three-phonon scattering and randomly sampled four-phonon processes, after a fit of force constants to given forces (10 atoms, 990 three-phonon q-points): 4.1 min on 16 vCPUs (AMD EPYC).", "Together these used 6.0 vCPU-hours."]}}